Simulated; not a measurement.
{"formula": "HgZn2Se3", "space_group": "Cc", "property": "quasiparticle band gap", "method": {"name": "G₀W₀ from r²SCAN, without phonons or spin–orbit coupling, but for the values that name the coupling", "program": "dft", "known_error": "In our tests on 16 semiconductors with heavy atoms, none an oxide, G₀W₀ from r²SCAN missed the measured band gap by 0.2 eV on average without spin–orbit coupling, and by 0.13 with it."}, "notes": ["For the gap with spin–orbit coupling, each band edge is moved as the coupling moves it in r²SCAN.", "The DFT code gives the quasiparticle levels, and our own scripts extrapolate them in plane waves and k-points and interpolate them onto a denser mesh of k-points."], "structure": {"cell": {"a": 7.094, "b": 12.335, "c": 7.073, "beta": 109.09}, "sites": [["Hg", "4a", 0, 0.0873, 0], ["Zn", "4a", 0.0025, 0.417, 0.0037], ["Zn", "4a", 0.0034, 0.2545, 0.5056], ["Se", "4a", 0.1055, 0.4184, 0.3698], ["Se", "4a", 0.1379, 0.2629, 0.8726], ["Se", "4a", 0.1405, 0.0947, 0.3961]], "relaxed_in": "r²SCAN+rVV10", "starting_structure": "a calculated one from the Alexandria database"}, "values": {"band_gap_eV": 1.57, "gap_type": "direct", "valence_top_at": "Γ", "conduction_bottom_at": "Γ", "least_direct_gap_eV": 1.57, "numerical_error_eV": 0.08, "quasiparticle_weight_at_valence_top": 0.76, "quasiparticle_weight_at_conduction_bottom": 0.79, "gap_between_the_same_states_in_r²SCAN_eV": 0.91, "gap_between_the_same_states_with_bare_exchange_eV": 6.8, "band_gap_with_spin_orbit_eV": 1.47, "least_direct_gap_with_spin_orbit_eV": 1.47}, "ground_state": {"method": "r²SCAN+rVV10", "program": "dft", "energy_above_hull_meV_per_atom": 15, "band_gap_eV": 0.87, "band_gap_with_spin_orbit_eV": 0.76, "magnetic_order": "none"}, "notes_on_the_results": {"notes": ["G₀W₀ starts from r²SCAN without rVV10, whose gap on this structure is 0.91 eV.", "On 48 k-points, with the screening and the empty bands cut off at 100 eV, G₀W₀'s gap is an unconverged 1.49 eV. Extrapolating the mesh, from 24 and 48 points, changes that by +0.07 eV. Extrapolating the basis, by runs with harder PAW files and cutoffs of up to 260 eV on a coarser mesh, and by a remainder that is fitted to higher cutoffs in small cells, changes it by +0.01 eV. The numerical error is about ±0.08 eV, mostly from the k-mesh."]}, "run_times": {"this_property": ["G₀W₀@r²SCAN quasiparticle energies with their ground state, 3 runs (12 atoms): from 12 s (4 k-points, 756 bands, 100 eV screening cutoff) to 22 s (2×2×2 k-mesh, 756 bands, 100 eV screening cutoff) on 4 vCPUs (AMD EPYC), summing to 53 s.", "G₀W₀@r²SCAN quasiparticle energies with their ground state, 2 runs (12 atoms): 24 s (4 k-points, 1,515 bands, 165 eV screening cutoff) and 35 s (24 k-points, 756 bands, 100 eV screening cutoff) on 16 vCPUs.", "G₀W₀@r²SCAN quasiparticle energies with their ground state, 2 runs (12 atoms): 67 s (4 k-points, 2,892 bands, 260 eV screening cutoff) and 89 s (48 k-points, 756 bands, 100 eV screening cutoff) on 60 vCPUs.", "r²SCAN+rVV10 single point with band energies (12 atoms, 100 k-points, bands at 6 k-points): 10 s on 16 vCPUs (AMD EPYC).", "r²SCAN+rVV10 single point with band energies (12 atoms, 100 k-points, bands at 15 k-points): 27 s on 4 vCPUs (Intel Xeon 6975P-C).", "r²SCAN single point, 2 runs (12 atoms): 14 s (36 k-points) and 34 s (135 k-points) on 4 vCPUs (AMD EPYC).", "r²SCAN single point with band energies (12 atoms, 100 k-points, bands at 150 k-points): 22 s on 16 vCPUs (AMD EPYC).", "r²SCAN single point with band energies (12 atoms, 100 k-points, bands at 5 k-points): 26 s on 4 vCPUs (AMD EPYC).", "r²SCAN+SOC single point with band energies (12 atoms, 60 k-points, with a search for the band edges over many further k-points): 50 s on 16 vCPUs (Intel Xeon).", "Together these used 3.4 vCPU-hours."]}}